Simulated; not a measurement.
{"formula": "Cs2FeSe2", "space_group": "Ibam", "property": "magnetocrystalline anisotropy and orbital moments", "method": {"name": "r²SCAN with spin–orbit coupling, by second variation with a local stand-in for r²SCAN's exchange–correlation kernel in the spins' response", "program": "dft", "known_error": "On insulators with first-row d³ or high-spin d⁵ ions in our tests, it missed the measured anisotropy by up to 0.35 meV per magnetic atom."}, "notes": ["These values belong to the calculated collinear order, which may well not be the real one, and another order would have others.", "Orbital moments are means over a site's atoms, within atomic spheres, in second variation, and positive where parallel to the atom's spin.", "The anisotropy field is 2K/M, the magnetic hardness is √(K/μ₀M²), and the bound on the energy product is for a coercivity as large as that field.", "The finest k-mesh has 256 points, with 188 empty bands and a smearing of 0.05 eV.", "The anisotropy is for 0 K, and includes the dipolar energy. We haven't tested the orbital moments against measurements.", "The remaining notes are on the crystal's structure and ground state.", "Without a U, the gap in r²SCAN+rVV10 of a compound with moments on an open d shell can be several times too narrow.", "r²SCAN+rVV10 can choose the wrong magnetic order, or give one to a crystal that really has none.", "r²SCAN puts the magnetic metals Cr, Fe and Co too low in energy beside many of their compounds, so this crystal's energy above the hull may be too high."], "caution": "Some of these results are doubtful; see the notes after them.", "values": {"anisotropy_constant_MJ_per_m3": 0.14, "anisotropy_energy_meV_per_magnetic_atom": 0.15, "easy_axis": "c", "hard_axis": "b", "direction_is_clear_of_the_known_error": false, "anisotropy_field_T": 1.3, "magnetic_hardness_parameter": 1.56, "bound_on_the_energy_product_kJ_per_m3": 15, "spin_magnetisation_T": 0.27, "orbital_moments_μB": {"spins along c": {"Fe": 0.063}, "spins along a": {"Fe": 0.061}}}, "structure": {"cell": {"a": 7.502, "b": 14.298, "c": 6.425}, "sites": [["Cs", "8j", 0.1631, 0.3507, 0], ["Fe", "4a", 0, 0, 0.25], ["Se", "8j", 0.1752, 0.0947, 0]], "relaxed_in": "r²SCAN+rVV10", "starting_structure": "a calculated one from the Alexandria database"}, "ground_state": {"method": "r²SCAN+rVV10", "program": "dft", "energy_above_hull_meV_per_atom": 25, "magnetic_order": "ferromagnetic", "kind_of_order_is_decided_in_this_method": false}, "notes_on_the_results": {"notes": ["Spin–orbit coupling is added to the collinear state by second variation. In r²SCAN the spin moments within atomic spheres are Fe 3.37, Se 0.11 μB. Without spin–orbit coupling, and on a rough k-mesh, the gap is about 1.1 eV.", "The easiest direction comes out as c. Spins along a cost 0.152 meV per magnetic atom more, and along b, the hardest, 0.186. The barrier between the first two is K = 0.142 MJ/m³. In our tests on insulators semilocal functionals have missed by as much as this K, so which direction is easiest is in some doubt.", "In meV per magnetic atom, the energy along a less that along c is made of +0.081 from spin–orbit coupling in second variation and +0.072 from the dipolar fields of every atom's moment, an anion's too (without a sample's shape). Half the change in each element's spin–orbit energy is Cs −0.025, Fe −0.019, Se +0.122. That splits what two elements cause together equally between them, and would add up to the first part if second order were exact.", "The remaining notes are on the crystal's structure and ground state.", "The magnetic order is undecided, since the lowest states are too close to rank with confidence.", "The gap depends on the order: in r²SCAN+rVV10 and on the same k-points, another state, with opposed spins and no net moment, has a gap that is 0.07 eV wider."]}, "run_times": {"this_property": ["r²SCAN single point with force-theorem magnetic anisotropy (10 atoms, 32 k-points, spin-polarised): 2.3 min on 4 vCPUs (Intel Xeon).", "r²SCAN single point with force-theorem magnetic anisotropy (10 atoms, 32 k-points, 256-point k-mesh for the non-self-consistent bands, spin-polarised): 1.8 min on 16 vCPUs (Intel Xeon).", "pymatgen, Ewald sums of magnetic dipoles: 1 s on 4 vCPUs (AMD EPYC).", "Together these used 38 vCPU-minutes."]}}